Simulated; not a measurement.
{"title": "GaCl(g) → GaCl*, on InAs(110)", "sort": "adsorption of a growth species", "process": "epitaxy on InAs from the vapour, or its doping, pretreatment or contamination", "equation": "GaCl(g) → GaCl*", "surface": "InAs(110): unreconstructed, and the face of cleavage rather than the usual one of growth. It is clean. In the equation, * marks a group on the surface.", "molecules": ["gallium monochloride"], "series": [{"series": "adsorption of a growth species, as the reaction changes (crystal: InAs; face: (110); cover: none)", "what_changes": "the reaction", "here": "GaCl(g) → GaCl*"}, {"series": "adsorption of a growth species, as the crystal changes (reaction: GaCl(g) → GaCl*; face: (110); cover: none)", "what_changes": "the crystal", "here": "InAs"}, {"series": "adsorption of a growth species, as the face changes (reaction: GaCl(g) → GaCl*; crystal: InAs; cover: none)", "what_changes": "the face", "here": "(110)"}], "method": {"slab": "The slab has 5 atomic layers, and was built at the bulk's r²SCAN+rVV10 lattice constants. Its lowest layer is held, as is the underside's ending of H. The top's reconstruction and cover were chosen, and weren't tested against others. For this record DFT relaxed all but the 24 held atoms of the slab's 72 (In₃₀As₃₀H₁₂), in a periodic cell of 12.90 by 12.17 Å at 90° (1.57 nm²) that is 25 Å high.", "dft": "Plane-wave PAW DFT in our DFT code, with a cutoff of 510 eV (around which the plane waves fade out), a 2×2 mesh of k-points shifted from Γ by 0.5 and 0.5 of a step, Gaussian smearing of 0.02 eV and a dipole correction. Each gas is one molecule in a box, at the same cutoff. Structures were converged on r²SCAN+rVV10's own forces, to 0.03 eV/Å unless a doubt says otherwise, by our optimiser, in which a learned potential only chooses the next point. Each energy is then a single point with a search for lower electronic states, magnetic ones included. The values in HSE06-D3(BJ), rev-vdW-DF2, RPBE and ωB97M-V are such single points on r²SCAN+rVV10's structures, and not those methods' own minima or saddles. RPBE has no dispersion term, so can put a state that dispersion binds, as it does a large adsorbed molecule, far too high.", "search": "Where a state's sites or forms were searched, that was done with the potential PET-MAD (PET-MAD-S 1.6, learned from r²SCAN without spin), with D3(BJ) added. DFT relaxed the lowest few, and its lowest is given, passing over any that were seen to have split or swapped atoms. A lower form may exist."}, "known_errors": ["This sort of step hasn't been checked against measurements. Where 17 of our saddles' energies from the gas were set against experiments, mostly for small molecules on silicon and metals, r²SCAN+rVV10 was off by 0.38 eV on average (70% of their mean size), and too low in 16. On the same structures the error was 0.30 eV (55%) in rev-vdW-DF2, 0.28 eV (51%) in RPBE.", "On our structures, mostly of non-metals, VASP's single points repeated 133 of r²SCAN+rVV10's barriers to 0.008 eV on average (1% of their mean size), and 159 reaction energies to 0.012 eV (1%). A finer k-mesh moved such values by under 0.01 eV on average (under 1%), and by 0.17 eV at most.", "Energies are electronic ones, extrapolated to no smearing, with no zero-point, thermal or entropy terms and no spin–orbit coupling. They hold for this slab and coverage, and the slab's size wasn't varied for this case."], "values": [{"quantity": "adsorption energy", "definition": "The energy with the molecule in the lowest place that was found, less that of the surface and the molecule apart, so it's negative where it binds. No path from the gas was calculated.", "eV": {"r²SCAN+rVV10": -1.41, "HSE06-D3(BJ)": -1.47, "rev-vdW-DF2": -1.12, "RPBE": -0.46, "ωB97M-V": -1.15}, "agreement": "The slab's 4 methods with dispersion agree on the sign, and span 0.35 eV, or 25% of r²SCAN+rVV10's value. RPBE, without dispersion, has the same sign as r²SCAN+rVV10."}], "states": {"about": "All of these are r²SCAN+rVV10's, unless a key names another method. An atom's number is its place in the cell, and a bonded neighbour is any atom within about 1.3 times the sum of the covalent radii, which at a saddle can be a mere contact. A slab's gap and edges are those of the whole thin slab at its k-points, surface states and underside included, so they aren't the material's own. Those points omit Γ, so they can overstate even the slab's gap, and serve only to compare states. Where a molecule has no bound empty level, its LUMO is a state of its box. The dipole is the whole cell's, and is positive where its positive end is on top.", "each": [{"state": "the surface", "formula": "In₃₀As₃₀H₁₂", "forms_relaxed_by_dft": 1, "gap_eV": {"r²SCAN+rVV10": 1.79, "HSE06-D3(BJ)": 2.13}, "band_edges_from_the_vacuum_eV": {"r²SCAN+rVV10": {"highest_filled": -5.36, "lowest_empty": -3.57}, "HSE06-D3(BJ)": {"highest_filled": -5.51, "lowest_empty": -3.38}}, "dipole_e_Å": 0.12}, {"state": "GaCl in the gas", "formula": "GaCl", "bonded_neighbours_Å": {"Ga1": "Cl2 2.20", "Cl2": "Ga1 2.20"}, "bader_charges_e": {"Ga1": 0.65, "Cl2": -0.65}, "homo_lumo_gap_eV": {"r²SCAN+rVV10": 4.64, "HSE06-D3(BJ)": 5.15}}, {"state": "GaCl on the surface", "formula": "GaIn₃₀As₃₀H₁₂Cl", "forms_relaxed_by_dft": 5, "bonded_neighbours_Å": {"Ga73": "Cl74 2.39, As10 2.61, In8 2.95", "Cl74": "Ga73 2.39, In7 2.67"}, "bader_charges_e": {"Ga73": 0.55, "Cl74": -0.65}, "gap_eV": {"r²SCAN+rVV10": 1.65, "HSE06-D3(BJ)": 1.99}, "band_edges_from_the_vacuum_eV": {"r²SCAN+rVV10": {"highest_filled": -5.35, "lowest_empty": -3.7}, "HSE06-D3(BJ)": {"highest_filled": -5.5, "lowest_empty": -3.51}}, "dipole_e_Å": 0.11, "positions_Å": "In7 0.02 5.70 15.78; In8 4.20 5.77 15.79; As10 2.23 10.38 16.10; Ga73 2.77 8.01 17.06; Cl74 0.50 7.54 17.66"}]}, "run_times": ["relaxations with the learned potential PET-MAD and D3(BJ) (74 atoms): 146 s on 8 vCPUs (AMD EPYC).", "r²SCAN+rVV10 relaxation in our DFT code, with the learned potential PET-MAD choosing the steps, 6 runs (72 to 74 atoms): 49 to 347 s each on 16 vCPUs (AMD EPYC, Intel Xeon).", "r²SCAN+rVV10 single point in our DFT code, with a search for lower electronic states, 6 runs (72 to 74 atoms): 128 to 326 s each on 16 vCPUs (AMD EPYC, AMD EPYC 9755, Intel Xeon, Intel Xeon 6975P-C).", "rev-vdW-DF2 single point in our DFT code, with a search for lower electronic states, 2 runs (72 to 74 atoms): 125 to 142 s each on 16 vCPUs (Intel Xeon 6975P-C, Intel Xeon Platinum 8488C).", "RPBE single point in our DFT code, with a search for lower electronic states, 2 runs (72 to 74 atoms): 99 to 115 s each on 16 vCPUs (AMD EPYC 9755, Intel Xeon).", "HSE06-D3(BJ) single point in our DFT code, with a search for lower electronic states (72 atoms): 1,589 s on 16 vCPUs (Intel Xeon Platinum 8488C).", "ωB97M-V single point in our DFT code, with a search for lower electronic states (72 atoms): 4,338 s on 16 vCPUs (Intel Xeon 6975P-C).", "r²SCAN+rVV10 relaxation of a molecule in our DFT code, with the learned potential PET-MAD choosing the steps (2 atoms): 15 s on 8 vCPUs (AMD EPYC).", "r²SCAN+rVV10 single point of a molecule in our DFT code, with a search for lower electronic states (2 atoms): 13 s on 8 vCPUs (AMD EPYC).", "rev-vdW-DF2 single point of a molecule in our DFT code, with a search for lower electronic states (2 atoms): 8 s on 8 vCPUs (AMD EPYC).", "RPBE single point of a molecule in our DFT code, with a search for lower electronic states (2 atoms): 5 s on 8 vCPUs (AMD EPYC).", "HSE06-D3(BJ) single point of a molecule in our DFT code, with a search for lower electronic states (2 atoms): 11 s on 8 vCPUs (AMD EPYC).", "ωB97M-V single point of a molecule in our DFT code, with a search for lower electronic states (2 atoms): 25 s on 8 vCPUs (AMD EPYC).", "HSE06-D3(BJ) single point in our DFT code, with a search for lower electronic states (74 atoms): 23 s on one H100.", "ωB97M-V single point in our DFT code, with a search for lower electronic states (74 atoms): 69 s on one H100."]}